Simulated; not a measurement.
{"formula": "Cu(OH)F", "space_group": "P2_1/c", "property": "phonon spectrum", "method": {"name": "harmonic phonons by finite displacements in r²SCAN+rVV10", "program": "The DFT code for the forces and phonopy 4.13 for the interpolation, with our own scripts for the force constants and sums", "known_error": "In our tests of r²SCAN on magnetic insulators, mostly with a U, the highest optical frequency at Γ, without any longitudinal shift, was typically 1% from the measured one and at worst 35% (17 crystals), and the entropy, which lacks the spins' part, up to 22% too low (4)."}, "notes": ["The force constants are from frozen waves at 8 distinct wavevectors, on a superlattice that is at least 10 Å across.", "The LO–TO splitting is from Born charges and ε∞ found by perturbation theory with PBEsol+U, on the crystal as relaxed in PBEsol+U, with a U of 7 eV on Cu, so the longitudinal modes and the highest frequency are less sure than the rest.", "The optical frequencies at Γ are without the shift of the longitudinal modes.", "The sums over the modes are given whether or not the crystal survives to each temperature, and leave out anharmonicity, thermal expansion and the spins' part.", "An instability between the calculated wavevectors could be missed, as could a weak one to a uniform strain.", "The Debye temperature is that of a Debye spectrum with the same mean frequency, and can lie far from the usual one, which rests on the sound waves.", "The dispersion's lines are in the reciprocal axes of the conventional cell, and run from Γ up to the wave that doubles the primitive cell. A point with * is interpolated, which is least sure for the lowest branches, and can make a real mode imaginary. At ζ = 0 the longitudinal modes have their shift for that direction.", "Wavevectors q are in the reciprocal axes of the conventional cell.", "The remaining notes are on the crystal's structure and ground state.", "Without a U, the gap in r²SCAN+rVV10 of a compound with moments on an open d shell can be several times too narrow.", "r²SCAN+rVV10 can choose the wrong magnetic order, or give one to a crystal that really has none."], "caution": "Some of these results are doubtful; see the notes after them.", "values": {"has_imaginary_modes": false, "highest_frequency_cm-1": 3374, "optical_frequencies_at_gamma_cm-1": [111, 116, 122, 130, 149, 165, 170, 177, 178, 197, 218, 226, 228, 240, 245, 250, 250, 305, 333, 365, 396, 424, 428, 435, 446, 464, 472, 479, 479, 488, 527, 531, 531, 988, 992, 1011, 1022, 1043, 1052, 1059, 1084, 3164, 3165, 3165, 3167], "highest_longitudinal_frequency_at_gamma_cm-1": 3374, "frequencies_at_zone_boundary_cm-1": {"q = (1/2, 0, 0)": [34, 36, 122, 130, 131, 142, 153, 159, 166, 170, 182, 187, 197, 209, 222, 227, 233, 240, 245, 266, 323, 352, 360, 363, 413, 439, 446, 448, 465, 470, 481, 488, 496, 530, 530, 544, 985, 990, 1005, 1024, 1053, 1055, 1058, 1082, 3159, 3170, 3178, 3346], "q = (0, 1/2, 0)": [51, 51, 86, 86, 125, 125, 130, 130, 166, 166, 202, 202, 208, 208, 217, 217, 237, 237, 245, 245, 333, 333, 377, 377, 434, 434, 442, 442, 467, 467, 497, 497, 504, 504, 530, 530, 993, 993, 1030, 1030, 1036, 1036, 1075, 1075, 3165, 3165, 3166, 3166], "q = (0, 0, 1/2)": [86, 86, 100, 100, 130, 130, 139, 139, 167, 167, 179, 179, 191, 191, 215, 215, 217, 217, 272, 272, 316, 316, 366, 366, 432, 432, 467, 467, 475, 475, 492, 492, 495, 495, 543, 543, 992, 992, 1016, 1016, 1050, 1050, 1075, 1075, 3170, 3170, 3182, 3182], "q = (1/2, 1/2, 1/2)": [86, 86, 112, 112, 119, 119, 141, 141, 167, 167, 177, 177, 195, 195, 213, 213, 249, 249, 260, 260, 349, 349, 375, 375, 433, 433, 436, 436, 461, 461, 468, 468, 514, 514, 534, 534, 991, 991, 1015, 1015, 1062, 1062, 1071, 1071, 3175, 3175, 3181, 3181], "q = (1/2, 1/2, 0)": [90, 90, 122, 122, 128, 128, 142, 142, 160, 160, 188, 188, 213, 213, 218, 218, 235, 235, 260, 260, 340, 340, 351, 351, 419, 419, 454, 454, 462, 462, 493, 493, 508, 508, 540, 540, 995, 995, 1030, 1030, 1037, 1037, 1072, 1072, 3160, 3160, 3230, 3230], "q = (1/2, 0, 1/2)": [91, 91, 100, 100, 120, 120, 147, 147, 160, 160, 178, 178, 186, 186, 227, 227, 256, 256, 265, 265, 327, 327, 388, 388, 424, 424, 433, 433, 470, 470, 489, 489, 501, 501, 531, 531, 991, 991, 1011, 1011, 1051, 1051, 1080, 1080, 3167, 3167, 3196, 3196], "q = (0, 1/2, 1/2)": [102, 102, 111, 111, 116, 116, 131, 131, 174, 174, 182, 182, 198, 198, 204, 204, 220, 220, 252, 252, 348, 348, 352, 352, 432, 432, 454, 454, 484, 484, 487, 487, 502, 502, 537, 537, 989, 989, 1021, 1021, 1052, 1052, 1073, 1073, 3171, 3171, 3178, 3178]}, "dispersion_cm-1": {"(ζ, 0, 0)": {"ζ = 0": [0, 0, 0, 111, 116, 122, 130, 149, 165, 170, 177, 182, 197, 218, 228, 240, 242, 245, 251, 268, 305, 365, 372, 396, 424, 428, 446, 464, 465, 475, 479, 479, 488, 527, 531, 537, 988, 992, 1011, 1022, 1043, 1054, 1059, 1084, 3164, 3165, 3167, 3375], "ζ = 1/4*": [22, 24, 99, 116, 117, 131, 133, 151, 172, 176, 180, 181, 197, 217, 228, 233, 238, 239, 254, 260, 316, 356, 367, 374, 427, 431, 441, 459, 467, 470, 482, 489, 493, 526, 527, 542, 988, 989, 1008, 1023, 1048, 1054, 1060, 1083, 3162, 3167, 3173, 3361], "ζ = 1/2": [34, 36, 122, 130, 131, 142, 153, 159, 166, 170, 182, 187, 197, 209, 222, 227, 233, 240, 245, 266, 323, 352, 360, 363, 413, 439, 446, 448, 465, 470, 481, 488, 496, 530, 530, 544, 985, 990, 1005, 1024, 1053, 1055, 1058, 1082, 3159, 3170, 3178, 3346]}, "(0, ζ, 0)": {"ζ = 0": [0, 0, 0, 111, 116, 122, 130, 160, 165, 177, 178, 197, 199, 218, 226, 228, 240, 250, 251, 254, 305, 333, 365, 397, 424, 432, 435, 446, 472, 475, 479, 479, 527, 527, 531, 531, 988, 1006, 1011, 1022, 1043, 1052, 1061, 1084, 3164, 3165, 3165, 3167], "ζ = 1/4*": [22, 44, 65, 87, 123, 124, 127, 152, 163, 174, 193, 197, 205, 212, 221, 227, 229, 245, 250, 251, 316, 337, 366, 390, 428, 436, 437, 443, 468, 473, 481, 488, 517, 519, 530, 532, 989, 1000, 1018, 1026, 1040, 1047, 1066, 1082, 3164, 3165, 3166, 3167], "ζ = 1/2": [51, 51, 86, 86, 125, 125, 130, 130, 166, 166, 202, 202, 208, 208, 217, 217, 237, 237, 245, 245, 333, 333, 377, 377, 434, 434, 442, 442, 467, 467, 497, 497, 504, 504, 530, 530, 993, 993, 1030, 1030, 1036, 1036, 1075, 1075, 3165, 3165, 3166, 3166]}, "(0, 0, ζ)": {"ζ = 0": [0, 0, 0, 111, 116, 122, 130, 149, 165, 170, 177, 179, 197, 218, 228, 230, 240, 245, 250, 251, 305, 341, 365, 396, 424, 428, 446, 464, 464, 479, 479, 488, 510, 527, 531, 538, 992, 997, 1011, 1022, 1043, 1052, 1059, 1084, 3164, 3165, 3167, 3201], "ζ = 1/4*": [48, 53, 96, 112, 118, 126, 127, 145, 161, 162, 181, 182, 196, 209, 214, 222, 222, 233, 265, 267, 322, 333, 339, 385, 432, 433, 460, 465, 470, 476, 482, 489, 502, 515, 532, 546, 991, 998, 1008, 1029, 1030, 1063, 1066, 1079, 3167, 3168, 3169, 3196], "ζ = 1/2": [86, 86, 100, 100, 130, 130, 139, 139, 167, 167, 179, 179, 191, 191, 215, 215, 217, 217, 272, 272, 316, 316, 366, 366, 432, 432, 467, 467, 475, 475, 492, 492, 495, 495, 543, 543, 992, 992, 1016, 1016, 1050, 1050, 1075, 1075, 3170, 3170, 3182, 3182]}}, "density_of_states": {"bin_width_cm-1": 200, "percent_of_modes": [27, 23, 25, 0, 4, 13, 0, 0, 0, 0, 0, 0, 0, 0, 0, 7, 1]}, "mean_frequency_cm-1": 658, "mean_frequency_by_element_cm-1": {"Cu": 208, "O": 499, "H": 1667, "F": 257}, "debye_temperature_of_the_mean_frequency_K": 1262, "widest_gap_cm-1": 2075, "branch_groups": [{"branches": 20, "range_cm-1": [0, 294], "kinetic_energy_percent": {"Cu": 49, "F": 43}}, {"branches": 4, "range_cm-1": [305, 402], "kinetic_energy_percent": {"F": 46, "O": 40, "Cu": 12}}, {"branches": 12, "range_cm-1": [410, 550], "kinetic_energy_percent": {"O": 68, "Cu": 15, "F": 13}}, {"branches": 8, "range_cm-1": [985, 1084], "kinetic_energy_percent": {"H": 94}}, {"branches": 4, "range_cm-1": [3159, 3374], "kinetic_energy_percent": {"H": 94}}], "zero_point_energy_meV_per_atom": 122.3, "vibrational_free_energy_meV_per_atom": {"50 K": 122, "100 K": 121, "200 K": 113, "298 K": 98, "600 K": 23, "1000 K": -126}, "vibrational_entropy_J_per_K_mol_atoms": {"50 K": 1.1, "100 K": 4.4, "200 K": 11.3, "298 K": 17.2, "600 K": 30.1, "1000 K": 41.0}, "isochoric_heat_capacity_J_per_K_mol_atoms": {"50 K": 2.6, "100 K": 7.1, "200 K": 13.0, "298 K": 16.2, "600 K": 20.4, "1000 K": 22.3}, "isochoric_specific_heat_at_298_K_J_per_g_K": 0.651, "mean_on_site_force_constant_N_per_m": {"Cu": 230, "O": 405, "H": 229, "F": 89}, "rms_displacement_along_one_axis_at_298_K_Å": {"Cu": 0.092, "O": 0.094, "H": 0.145, "F": 0.113}, "rms_displacement_along_one_axis_at_0_K_Å": {"Cu": 0.043, "O": 0.056, "H": 0.123, "F": 0.065}, "rms_displacement_by_axis_at_298_K_Å": {"Cu": {"a": 0.1, "b": 0.09, "c": 0.086}, "O": {"a": 0.095, "b": 0.096, "c": 0.094}, "H": {"a": 0.127, "b": 0.158, "c": 0.156}, "F": {"a": 0.106, "b": 0.13, "c": 0.108}}}, "structure": {"cell": {"a": 5.039, "b": 6.309, "c": 5.291, "beta": 113.61}, "sites": [["Cu", "4e", 0.01, 0.1208, 0.2428], ["O", "4e", 0.174, 0.6383, 0.6613], ["H", "4e", 0.3891, 0.6368, 0.7494], ["F", "4e", 0.2722, 0.1127, 0.6275]], "relaxed_in": "r²SCAN+rVV10", "starting_structure": "a measured one from the Crystallography Open Database"}, "ground_state": {"method": "r²SCAN+rVV10", "program": "dft", "energy_above_hull_meV_per_atom": 5, "magnetic_order": "antiferromagnetic"}, "notes_on_the_results": {"notes": ["The zone's boundary is listed only where a wave doubles the cell. The softest mode there has 67% of its kinetic energy on Cu, 17% on F and 16% on O, and moves the atoms mostly along b.", "The displacements are rough, since they rest on long waves that slide layers, chains or molecules past one another.", "The forces are those of its calculated antiferromagnetic order at 0 K.", "The remaining notes are on the crystal's structure and ground state.", "The crystal lies 5 meV per atom above another structure of this formula, one from our own calculations in space group P2_12_12_1."]}, "run_times": {"this_property": ["r²SCAN+rVV10 single point, 109 runs (spin-polarised): from 14 s (16 atoms, 160 k-points) to 51 s (32 atoms, 80 k-points) on 16 vCPUs (AMD EPYC), summing to 64 min.", "PBEsol+U single point, 4 runs (16 atoms, spin-polarised): from 12 s (45 k-points, light settings) to 20 s (60 k-points) on 4 vCPUs (AMD EPYC), summing to 64 s.", "PBEsol+U search for the lowest filling of the orbitals, 2 runs (16 atoms, 20 k-points, spin-polarised, light settings): 11 to 15 s each on 4 vCPUs (AMD EPYC).", "PBEsol+U relaxation, 2 runs (16 atoms, spin-polarised): 20 s (60 k-points, 8 steps) and 22 s (240 k-points, 2 steps) on 16 vCPUs (AMD EPYC).", "PBEsol+U single point with band energies, 2 runs (16 atoms, 240 k-points, spin-polarised): 18 s (bands at 32 k-points) and 28 s (bands at 148 k-points) on 16 vCPUs (AMD EPYC).", "PBEsol+U DFPT permittivity and Born charges with their ground state (16 atoms, 120 k-points, further k-points of its own for the field's response, spin-polarised): 35 s on 16 vCPUs (AMD EPYC).", "phonopy, phonon spectrum and thermal properties from given force constants (16 atoms): 14 s on 4 vCPUs (Intel Xeon).", "phonopy, phonon density of states from given force constants (16 atoms): 6 s on 4 vCPUs (Intel Xeon).", "phonopy, phonon dispersion from given force constants (16 atoms): 1 s on 4 vCPUs (Intel Xeon).", "Together these used 18 vCPU-hours."]}}